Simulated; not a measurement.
{"formula": "Al4CON2", "space_group": "I-42m", "property": "surface energy and band edges", "of": {"face": "(1 0 1)", "terminations": ["half a plane of O, with Al at 0.50 Å beneath it as cut", "half a plane of O, with Al at 0.51 Å beneath it as cut"]}, "method": {"name": "r²SCAN on a slab, with HSE06 for the band edges that are marked so", "program": "dft", "known_error": "In our tests on ten faces, ionisation energies were on average 0.4 eV off in HSE06 and 0.8 in r²SCAN, and up to 1.1 and 1.7 too low (MgO), and seven faces' affinities 0.3 and 0.4 eV off on average, and up to 0.9 and 1.2; the surface energy is untested."}, "notes": ["The band edges are the crystal's own, and leave out the face's states in the gap, which either side may hold.", "The cut leaves half of one plane on each side, and a face that ends in a whole plane can have very different values.", "The cut breaks 9.1 Al–N (1.90 Å) and 9.1 Al–O (1.96 Å) bonds per nm², for the two new faces together.", "The slab's two sides differ, so its energy and stress are their means, and any pair of numbers is in the order of the terminations.", "The slab is bare and stoichiometric. A learned potential (PET-OMat) chose its cut and starting positions, from which r²SCAN relaxed it, with its middle held. A reconstruction may have been missed.", "The remaining notes are on the crystal's structure and ground state.", "The gap in r²SCAN is typically 20 to 30% too narrow, by our tests."], "structure": {"cell": {"a": 4.391, "c": 8.96}, "sites": [["Al", "8i", 0.2441, 0.2441, 0.1277], ["C", "2a", 0, 0, 0], ["O", "2b", 0, 0, 0.5], ["N", "4d", 0, 0.5, 0.25]], "relaxed_in": "r²SCAN", "starting_structure": "a calculated one from the Alexandria database", "slab": {"atoms": 80, "thickness_A": 19.7, "surface_cell": {"a": 5.45, "b": 8.26, "gamma": 103.4}}}, "values": {"mean_surface_energy_J_per_m2": 2.7, "ionisation_energy_eV": [5.46, 5.52], "electron_affinity_eV": [2.99, 3.04], "ionisation_energy_hse06_eV": [5.87, 5.92], "electron_affinity_hse06_eV": [2.85, 2.9], "empty_surface_states_below_conduction_bottom_eV": 0.81, "mean_tensile_surface_stress_averaged_over_directions_N_per_m": -2.2, "outer_atoms_move_out_from_slab_middle_A": [{"O": -0.07}, {"O": -0.06}]}, "ground_state": {"method": "r²SCAN", "program": "dft", "energy_above_hull_meV_per_atom": 72, "magnetic_order": "none"}, "notes_on_the_results": {"notes": ["Another cut of this face gives 2.79 J/m²."]}, "run_times": {"this_property": ["The learned potential PET-OMat, first guess at the structure, which DFT may not use (8 atoms): 9 s on 4 vCPUs (Intel Xeon).", "The learned potential PET-OMat, screening and relaxations of candidate slabs, 4 runs (at most 128 atoms): from 54 s (1 face) to 4.7 min (13 faces) on 16 vCPUs, summing to 7.9 min.", "r²SCAN single point, 16 runs: from 7 s (48 atoms, 16 k-points, cell with vacuum) to 1.8 min (80 atoms, 70 k-points, cell with vacuum) on 16 vCPUs, summing to 8.0 min.", "r²SCAN single point, 12 runs: from 5 s (8 atoms, 128 k-points) to 87 s (8 atoms, 2,210 k-points) on 4 vCPUs (AMD EPYC), summing to 5.0 min.", "r²SCAN relaxation in a fixed cell, 8 runs (cell with vacuum): from 10 s (32 atoms, 9 k-points, 5 steps) to 40 s (88 atoms, 8 k-points, 5 steps) on 16 vCPUs (AMD EPYC), summing to 2.6 min.", "r²SCAN single point with band energies, 4 runs (cell with vacuum): from 16 s (48 atoms, 16 k-points, bands at 24 k-points) to 51 s (88 atoms, 10 k-points, bands at 21 k-points) on 16 vCPUs (AMD EPYC), summing to 2.7 min.", "r²SCAN single point with band energies, 2 runs (8 atoms, bands at 1 k-point): 5 s (147 k-points) and 5 s (75 k-points) on 4 vCPUs (AMD EPYC).", "HSE06 single point with band energies (8 atoms, 147 k-points, bands at 3 k-points): 8 s on 16 vCPUs (AMD EPYC).", "HSE06 single point, 4 runs (cell with vacuum): from 18 s (32 atoms, 9 k-points) to 42 s (48 atoms, 6 k-points) on 16 vCPUs (AMD EPYC), summing to 2.2 min.", "Together these used 6.6 vCPU-hours.", "These runs were for 6 cuts of its faces together."]}}